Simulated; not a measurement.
{"formula": "Sr3Ce3NpN8", "space_group": "R-3m", "property": "electric field gradients and quadrupole couplings", "method": {"name": "r²SCAN", "program": "dft", "known_error": "In our tests on 74 crystals, none a known magnet or with a U, 83 quadrupole couplings lay typically 10% from the measured ones, but small ones can be far off, and in four salts with nearly degenerate d orbitals Fe's Mössbauer splittings were mostly 1.6 to 3 times too large."}, "notes": ["The gradients are for atoms at rest. Vzz is the tensor's principal value of largest size. A coupling is the size of eQVzz/h, for the isotope's tabulated quadrupole moment Q (Stone, IAEA, INDC(NDS)-0833, 2021). A site's number counts its element's sites in the structure's order.", "Spin–orbit coupling is left out, which can move the gradients at and beside Ce and Np. In our tests it moved some heavy elements' by next to nothing, and Bi's in Bi₂Se₃ by over half.", "The gradients are those of the magnetic state, whose order, uneven filling of the orbitals or slight distortion can give a site a gradient or an asymmetry that the structure's symmetry forbids. Where it makes a site's atoms differ, the largest is given. An NQR line leaves out the hyperfine field of that order, which would split it.", "The remaining notes are on the crystal's structure and ground state.", "A partly filled 5f shell has several states in r²SCAN, and a calculation can end in one that is up to 0.1 eV per atom above the lowest, with another gap and another ranking of the magnetic orders.", "The ground state's moments on neptunium are the spins alone, without the orbital moments that spin–orbit coupling brings. The real moments on neptunium, and their order, may be quite different, or they may vanish.", "r²SCAN puts the filled 5f levels of neptunium too high and the empty ones too low, so the real gap may be much wider than r²SCAN's.", "With spin–orbit coupling a gap in r²SCAN is usually too narrow, so it needn't be nearer the real one than the gap without.", "r²SCAN can choose the wrong magnetic order, or give one to a crystal that really has none."], "values": {"sites": {"Sr": {"Vzz_1e21_V_per_m2": -8.77, "asymmetry": 0.4, "isotope": "87Sr", "quadrupole_coupling_size_MHz": 64.7, "highest_NQR_line_MHz": 10.6}, "Ce": {"Vzz_1e21_V_per_m2": null}, "Np": {"Vzz_1e21_V_per_m2": null}, "N1": {"Vzz_1e21_V_per_m2": 1.1, "asymmetry": 0.0, "Vzz_axis": "along c", "isotope": "14N", "quadrupole_coupling_size_MHz": 0.544, "highest_NQR_line_MHz": 0.408}, "N2": {"Vzz_1e21_V_per_m2": 0.86, "asymmetry": 0.49, "Vzz_axis": "at 54° to its shortest bond (to Np)", "isotope": "14N", "quadrupole_coupling_size_MHz": 0.423, "highest_NQR_line_MHz": 0.368}}}, "structure": {"cell": {"a": 7.157, "c": 17.935}, "sites": [["Sr", "9d", 0.5, 0, 0.5], ["Ce", "9e", 0.5, 0, 0], ["Np", "3a", 0, 0, 0], ["N", "6c", 0, 0, 0.2642], ["N", "18h", 0.151, 0.849, 0.0615]], "relaxed_in": "r²SCAN", "starting_structure": "a calculated one from the Alexandria database"}, "ground_state": {"method": "r²SCAN", "program": "dft", "energy_above_hull_meV_per_atom": 7, "magnetic_order": "antiferromagnetic"}, "notes_on_the_results": {"notes": ["In 10²¹ V/m², Vzz comes out as +24.7 (asymmetry 0.52) at Ce and +50.6 (asymmetry 0.00) at Np. That isn't given as a value, since the f shell may be partly filled, and this calculation can't be relied on for which of its orbitals are filled.", "By Löwdin's projections, N1's p orbital along the axis of Vzz holds 1.35 electrons, and the two across it 1.38 each on average; N2's p orbital along the axis of Vzz holds 1.33 electrons, and the two across it 1.34 each on average. These counts move charge from anions to cations, so they compare only between sites with like neighbours, and to about 0.03 electron. In our tests an imbalance of under 0.2 electron followed the gradient poorly.", "The remaining notes are on the crystal's structure and ground state.", "The spins lie 7.2 Å or more apart and hardly couple, so they would be paramagnetic at all but the lowest temperatures."]}, "run_times": {"this_property": ["r²SCAN single point with electric field gradients (30 atoms, 108 k-points, spin-polarised): 3.9 min on 16 vCPUs (Intel Xeon).", "r²SCAN single point (30 atoms, 108 k-points, spin-polarised): 2.3 min on 16 vCPUs (Intel Xeon).", "Together these used 1.7 vCPU-hours."]}}